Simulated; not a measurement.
{"formula": "C10H6Cl2N2S2", "space_group": "P-1", "property": "band gap under pressure", "method": {"name": "r²SCAN+rVV10, from cells of slightly less and more volume with the shape and atoms relaxed, at 0 K", "program": "dft", "known_error": "In our tests of r²SCAN on nine mostly stiff crystals without moments, the gap's dE/d ln V was on average 1.0 eV from the measured one and its dE/dP 7 meV per GPa, though a soft crystal's error per GPa can be many times that."}, "notes": ["Its molecules, chains or layers are only weakly bound to one another, so the modulus, and any slope per GPa, is rough.", "The remaining notes are on the crystal's structure and ground state.", "In a crystal of molecules, the gap in r²SCAN+rVV10 was typically 35 to 45% narrower than by G₀W₀ in our tests."], "structure": {"cell": {"a": 6.175, "b": 7.241, "c": 12.354, "alpha": 92.78, "beta": 99.25, "gamma": 99.7}, "sites": [["C", "2i", 0.0782, 0.4712, 0.1072], ["C", "2i", 0.0962, 0.0689, 0.914], ["C", "2i", 0.1211, 0.9001, 0.2652], ["C", "2i", 0.1394, 0.9903, 0.0989], ["C", "2i", 0.1546, 0.5721, 0.9358], ["C", "2i", 0.1672, 0.6541, 0.7671], ["C", "2i", 0.197, 0.8689, 0.3816], ["C", "2i", 0.2348, 0.5432, 0.0445], ["C", "2i", 0.2373, 0.0624, 0.0122], ["C", "2i", 0.2645, 0.7201, 0.671], ["H", "2i", 0.0721, 0.7763, 0.4159], ["H", "2i", 0.1572, 0.7966, 0.6188], ["H", "2i", 0.3541, 0.8174, 0.3919], ["H", "2i", 0.4117, 0.5735, 0.0772], ["H", "2i", 0.4151, 0.1142, 0.0249], ["H", "2i", 0.4296, 0.8046, 0.6981], ["N", "2i", 0.2552, 0.9688, 0.2008], ["N", "2i", 0.2865, 0.6417, 0.8621], ["S", "2i", 0.1214, 0.4175, 0.2429], ["S", "2i", 0.1631, 0.1464, 0.7912], ["Cl", "2i", 0.2535, 0.092, 0.4643], ["Cl", "2i", 0.2995, 0.5211, 0.5841]], "relaxed_in": "r²SCAN+rVV10", "starting_structure": "a measured one from the Crystallography Open Database"}, "values": {"gap_slope_with_pressure_meV_per_GPa": -136, "gap_slope_with_log_volume_eV": 1.72, "least_direct_gap_slope_with_log_volume_eV": 1.22, "hydrostatic_bulk_modulus_GPa": 12.6}, "ground_state": {"method": "r²SCAN+rVV10", "program": "dft", "energy_above_hull_meV_per_atom": 277, "band_gap_eV": 2.53, "magnetic_order": "none"}, "notes_on_the_results": {"notes": ["With 2% less and more volume (steps of 0.02 in ln V), and the shape and atoms relaxed, the pressure changes by +0.27 and −0.23 GPa, which is a bulk modulus of 12.6 GPa. Each 1% of volume changes a by 0.57%, b by 0.40% and c by 0.08%, and the angles too.", "The r²SCAN+rVV10 gap changes by −35 meV when squeezed and by +34 meV when stretched, so dE/d ln V is 1.72 eV and dE/dP is −136.0 meV per GPa.", "The least direct gap changes by −24 meV when squeezed and by +25 meV when stretched, so its dE/d ln V is 1.22 eV and its dE/dP is −96.6 meV per GPa."]}, "run_times": {"this_property": ["r²SCAN+rVV10 relaxation in a fixed cell, 9 runs (44 atoms, 80 k-points): from 28 s (1 step) to 3.1 min (7 steps) on 16 vCPUs (Intel Xeon), summing to 14 min.", "r²SCAN+rVV10 single point with band energies, 3 runs (44 atoms, 24 k-points): from 14 s (bands at 37 k-points) to 20 s (bands at 61 k-points) on 16 vCPUs (Intel Xeon), summing to 49 s.", "Together these used 4.0 vCPU-hours."]}}